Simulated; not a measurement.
{"formula": "TiMnSi4", "space_group": "P2", "property": "magnetic ground state among collinear orders", "method": {"name": "r²SCAN", "program": "dft", "known_error": "On metals of V to Ni other than oxides and halides in our tests, it told rightly whether a magnet has a net moment or is an antiferromagnet in 82 of 96, made strong magnets' net moments 14% too large on average, and gave moments to 13 of 22 that have no magnetic order. Its competing phases and elements may have used any of our builds. Put on one zero, their energies agreed within 0.13 meV per atom in nine of ten, but about one magnetic run in fifty ended in another state."}, "notes": ["The moments are spins alone, and a site's is that within a sphere whose radius is about 0.4 of its atom's shortest bond.", "A label such as Ti3 counts that element's sites, in the structure's order.", "Plain r²SCAN's moments in the antiferromagnetic metals that we tested were about right where the measured ones are large, but 1 to 2 μB too high where those are about 2 μB or less. Plain r²SCAN also gives moments, small or large, to many metals that have no magnetic order."], "caution": "Some of these results are doubtful; see the notes after them.", "structure": {"cell": {"a": 4.547, "b": 12.843, "c": 4.574, "beta": 119.17}, "sites": [["Ti", "1a", 0, 0, 0], ["Ti", "1a", 0, 0.4959, 0], ["Ti", "1c", 0.5, 0.6644, 0], ["Mn", "1b", 0, 0.3305, 0.5], ["Mn", "1b", 0, 0.834, 0.5], ["Mn", "1c", 0.5, 0.1639, 0], ["Si", "2e", 0.1728, 0.167, 0.3426], ["Si", "2e", 0.1749, 0.6664, 0.341], ["Si", "2e", 0.3359, 0.496, 0.6567], ["Si", "2e", 0.3354, 0.8314, 0.1737], ["Si", "2e", 0.3369, 0.998, 0.6638], ["Si", "2e", 0.342, 0.3288, 0.1692]], "relaxed_in": "r²SCAN", "starting_structure": "a calculated one from the Alexandria database"}, "values": {"magnetic_order": "antiferromagnetic", "kind_of_order_is_decided_in_this_method": true, "net_moment_μB_per_formula_unit": 0.0, "site_moments_μB": {"Ti3": [0.08, -0.08], "Mn1": [2.26, -2.26], "Mn2": [2.17, -2.17], "Mn3": [2.3, -2.3], "Si1": [0.04, -0.04], "Si5": [0.04, -0.04], "Si6": [0.04, -0.04]}, "list_of_orders": [{"order": "the ground state's order (spins opposed in none of the Mn1–Mn3 pairs at 3.15 Å, all at 4.48 Å, none of the Mn2–Mn3 pairs at 4.79 Å and none of the Mn1–Mn2 pairs at 6.44 Å)", "energy_meV_per_magnetic_atom": -40}, {"order": "spins opposed in none of the Mn1–Mn3 pairs at 3.15 Å, all at 4.48 Å, none of the Mn2–Mn3 pairs at 4.79 Å and all of the Mn1–Mn2 pairs at 6.44 Å", "energy_meV_per_magnetic_atom": -34}, {"order": "spins opposed in half of the Mn1–Mn3 pairs at 3.15 Å, half at 4.48 Å, half of the Mn2–Mn3 pairs at 4.79 Å and none of the Mn1–Mn2 pairs at 6.44 Å", "energy_meV_per_magnetic_atom": -8.3}, {"order": "parallel spins", "energy_meV_per_magnetic_atom": 0}, {"order": "spins opposed in all of the Mn1–Mn3 pairs at 3.15 Å, all at 4.48 Å, all of the Mn2–Mn3 pairs at 4.79 Å and none of the Mn1–Mn2 pairs at 6.44 Å", "energy_meV_per_magnetic_atom": 9.5}]}, "ground_state": {"method": "r²SCAN", "program": "dft", "energy_above_hull_meV_per_atom": 88}, "notes_on_the_results": {"notes": ["By their coarse meshes of k-points, the list's energies can be several meV off.", "Spins are parallel out to 3.15 Å, and opposed in all of the Mn1–Mn3 pairs at 4.48 Å and in all of the Mn1–Mn1 pairs at 4.55 Å. The spins form alternating (1 0 −1) layers, 3.9 Å apart.", "This is the lowest state found from 32 collinear starts. The list's distances and energies, per Mn, are from rougher runs with fewer k-points, on the structure relaxed from parallel spins. With the two compared states relaxed and with the full k-points, this state lies 45 meV per Mn below parallel spins. The list leaves out further states, from −1.2 up."]}}